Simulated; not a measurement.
{"subject": "Diffusion of Ge along the coincidence interface of Mo(110) with β-Si3N4(0001)", "series": ["Solutes and the host's own atoms diffusing along the coincidence interface of Mo(110) with β-Si3N4(0001), in which the moving element changes", "Diffusion of Ge along interfaces of Mo (bcc), in which the liner or cap changes"], "method": "Plane-wave PAW r²SCAN, at a cutoff of 510 eV, with no spin–orbit coupling, zero-point energy, tunnelling or entropy. The periodic cell has 202 sites and one defect, 7.7 Å from its images. Its size is fixed, as are the atoms at its second interface, 13.0 Å away through the Mo and 12.1 Å on the other side. The perfect crystal's cell has 128 sites, and meshes that are about as dense. A learned potential proposed the defect's forms and the hops between them, some of several atoms at once, from 4.5 Å into the Mo, where heights are negative, to 1.0 Å beyond the interface. The guest wasn't tried on the sites of the Si3N4 or inside that, where it may lie lower. An optimiser of ours then relaxed on r²SCAN's forces the forms that might be lowest, and the forms and saddles of the lowest routes, aiming at 0.03 eV/Å, on 3 k-points and with a Gaussian smearing of 0.25 eV. Those runs had no spin. It passed by those of the host's hops that the potential, corrected by the case's DFT results, put about 0.3 eV or more under their route's top. For some lesser hop it found only a path that stays under the route's top, and no saddle. Hops in which atoms pass from site to site in a ring round the cell were left out. Each relaxed hop was traced from end to end, in steps that move no atom by more than about 1 Å, so a short one may have no points but its ends and its top. No frequencies were calculated. Each energy is a single point on 24 k-points, with a search for lower electronic states, extrapolated from a smearing of 0.15 eV. There the program solves a few k-points and interpolates to the rest, and the search's trials take a coarser mesh. The other methods are such single points on r²SCAN's deciding structures, on 24 k-points, scaled to their own volume of Mo: PBEsol (480 eV, lengths × 0.9932) and RPBE (480 eV, lengths × 1.008). Lengths, charges and moments are r²SCAN's. A route is a chain of hops that carries Ge on without end, at least partly along the named direction, and its migration barrier is its highest point over that defect's lowest form. A guest and its vacancy or extra atom travel together, within about half the cell's width, so routes on which they part are left out. Each activation energy counts from the lowest state in its own cell, so where the interface binds the mover it can have a higher one than the crystal and still carry more. An activation energy adds the cost of forming that defect from the lowest state of Ge in the same cell, with the host's atoms taken from or given to the perfect crystal.", "known_errors": "In random cases without a gap, a second search, twice as hard and on another potential, changed the easiest direction's value by 0.03 eV on average (2% of the mean value), and by over 0.1 eV in 4 of 32, and the other direction's by 0.02 eV on average (1% of the mean value), and by over 0.1 eV in 3 of 32. In tests, mostly of metals' grain boundaries, a new search in a cell of about twice the area changed the easiest direction's value by 0.15 eV on average (8% of the mean value), and by over 0.1 eV in 7 of 12, and the other direction's by 0.13 eV on average (6% of the mean value), and by over 0.1 eV in 3 of 11. One ordered boundary or interface at 0 K isn't a real one, which is more disordered and has many routes.", "lab_check": "This sort missed its lab check, of activation energies along wires' interfaces. Differences between liners or caps were off by 0.39 eV, or 128% of their measured size. Real liners and caps are often amorphous, and ours are crystals.", "clean_interface": {"method": "r²SCAN", "surface_cells_of_wire_and_partner": [15, 2], "angle_between_their_shortest_lattice_vectors_deg": 19.5, "wire_strain_percent": 0, "partner_principal_strains_percent": [3.6, 1.5], "wire_thickness_A": 13.0, "partner_thickness_A": 12.1, "wire_atoms_in_a_full_layer": 15, "wire_atoms_added_at_the_interface": 0, "wires_outer_layers": [{"atoms": 15, "spacing_from_the_partners_first_layer_A": 1.93}], "pairs_across_the_interface": {"Mo-N": {"shortest_A": 2.11, "within_2.7_A": {"pairs_per_nm2": 15.2, "mean_A": 2.3}}, "Mo-Si": {"shortest_A": 2.39, "within_3.18_A": {"pairs_per_nm2": 18.0, "mean_A": 2.68}}}, "work_of_parting_one_layer_within_the_wire_J_m2": 5.85, "found_by": "learned potentials' searches over translations and the number of the wire's atoms, with the lowest forms relaxed in r²SCAN. The orientation and termination were chosen, and the interface was kept sharp."}, "in_the_perfect_crystal": [{"defect": "Ge on a site", "searched": {"PET-MAD": {"starts": 5, "forms": 1}, "r²SCAN": {"forms": 1}}, "forms": [{"form": "A", "Ge": {"neighbours_A": {"Mo": [2.75, 2.75, 2.75, 2.76, 2.76, 2.76, 2.76, 2.76, 3.12, 3.12, 3.12, 3.12, 3.12, 3.12]}, "next_atom_beyond_those_A": 4.46, "Voronoi_volume_A3": 15.9, "from_the_nearest_Mo_site_A": 0.0, "Bader_charge_e": -0.57}, "over_the_lowest_form_eV": {"r²SCAN": 0.0}}], "lowest_form_over_the_lowest_state_of_Ge_here_eV": {"r²SCAN": 0.0, "PBEsol": 0.0, "RPBE": 0.0}}, {"defect": "Ge in place of Mo, with one Mo vacancy", "searched": {"PET-MAD": {"starts": 25, "forms": 7, "paths": 15}, "r²SCAN": {"forms": 2, "paths": 2}}, "forms": [{"form": "A", "Ge": {"neighbours_A": {"Mo": [2.7, 2.7, 2.7, 2.81, 2.81, 2.81, 2.93, 2.99, 2.99, 2.99, 3.24, 3.25, 3.25]}, "next_atom_beyond_those_A": 4.28, "Voronoi_volume_A3": 17.7, "from_the_nearest_Mo_site_A": 0.2, "Bader_charge_e": -0.55}, "emptiest_Mo_site_before_it_was_emptied": {"neighbours_A": {"Mo": [2.73, 2.73, 2.73, 2.73, 2.73, 2.73, 2.73, 2.73, 3.15, 3.15, 3.15, 3.15, 3.15, 3.15]}, "next_atom_beyond_those_A": 4.46, "Voronoi_volume_A3": 15.6}, "nearest_atom_to_that_site_now_A": 2.52, "Ge_to_that_A": 2.52, "over_the_lowest_form_eV": {"r²SCAN": 0.0}}, {"form": "B", "Ge": {"neighbours_A": {"Mo": [2.73, 2.73, 2.73, 2.73, 2.77, 2.77, 2.77, 2.77, 3.11, 3.11, 3.11, 3.11, 3.16]}, "next_atom_beyond_those_A": 4.41, "Voronoi_volume_A3": 16.2, "from_the_nearest_Mo_site_A": 0.04, "Bader_charge_e": -0.63}, "emptiest_Mo_site_before_it_was_emptied": {"neighbours_A": {"Mo": [2.73, 2.73, 2.73, 2.73, 2.73, 2.73, 2.73, 2.73, 3.15, 3.15, 3.15, 3.15, 3.15, 3.15]}, "next_atom_beyond_those_A": 4.46, "Voronoi_volume_A3": 15.6}, "nearest_atom_to_that_site_now_A": 2.71, "Ge_to_that_A": 3.11, "over_the_lowest_form_eV": {"r²SCAN": 0.33}}], "lowest_form_over_the_lowest_state_of_Ge_here_eV": {"r²SCAN": 2.68, "PBEsol": 2.64, "RPBE": 2.41}, "main_hops": [{"hop": 1, "between_forms": ["A", "A"], "atoms_that_move_A": [["Ge", 2.32]], "Ge_at_the_top": {"neighbours_A": {"Mo": [2.63, 2.63, 2.63, 2.63, 2.64, 2.64]}, "next_atom_beyond_those_A": 3.41, "Voronoi_volume_A3": 19.2, "Bader_charge_e": -0.4}, "top_over_its_two_ends_eV": {"r²SCAN": [0.41, 0.41]}, "top_over_the_lowest_form_eV": {"r²SCAN": 0.41}}, {"hop": 2, "between_forms": ["A", "B"], "atoms_that_move_A": [["Mo", 2.69]], "Mo_at_the_top": {"neighbours_A": {"Mo": [2.65, 2.65, 2.66, 2.69, 2.69], "Ge": [2.67]}, "next_atom_beyond_those_A": 3.28, "Voronoi_volume_A3": 19.2, "Bader_charge_e": 0.17}, "top_over_its_two_ends_eV": {"r²SCAN": [1.52, 1.19]}, "top_over_the_lowest_form_eV": {"r²SCAN": 1.52}}], "lowest_route_in_any_direction": {"hops_in_a_repeat": 5, "repeat_A": 2.74, "highest_hop": 2, "migration_barrier_eV": {"r²SCAN": 1.52, "PBEsol": 1.4, "RPBE": 1.35}}}, {"defect": "Ge as an interstitial, or on a site beside an interstitial Mo atom", "not_calculated": "The learned potential put this defect's forms, and any routes that it found, over 1 eV above another's."}], "at_the_interface": [{"defect": "Ge on a site", "searched": {"PET-MAD": {"starts": 46, "forms": 30}, "r²SCAN": {"forms": 2}}, "forms": [{"form": "A", "Ge": {"height_A": -1.11, "neighbours_A": {"Mo": [2.61, 2.66, 2.69, 2.73, 2.73, 2.74, 3.0, 3.1, 3.11, 3.22], "N": [3.13]}, "next_atom_beyond_those_A": 3.46, "Voronoi_volume_A3": 17.7, "from_the_nearest_Mo_site_A": 0.28, "Bader_charge_e": -0.45}, "over_the_lowest_form_eV": {"r²SCAN": 0.0}}], "lowest_form_over_the_lowest_state_of_Ge_here_eV": {"r²SCAN": 0.0, "PBEsol": 0.0, "RPBE": 0.0}}, {"defect": "Ge in place of Mo, with one Mo vacancy", "searched": {"PET-MAD": {"starts": 330, "forms": 308, "paths": 538}, "r²SCAN": {"forms": 33, "paths": 25, "further_tops_looked_at": 9}}, "forms": [{"form": "A", "Ge": {"height_A": -1.16, "neighbours_A": {"Si": [2.42], "Mo": [2.55, 2.67, 2.7, 2.82, 2.83, 2.84, 2.94, 3.1], "N": [2.93]}, "next_atom_beyond_those_A": 3.3, "Voronoi_volume_A3": 18.0, "from_the_nearest_Mo_site_A": 0.31, "Bader_charge_e": -0.58}, "emptiest_Mo_site_before_it_was_emptied": {"height_A": -0.93, "neighbours_A": {"Mo": [2.62, 2.67, 2.67, 2.76, 2.79, 2.79], "N": [2.64]}, "next_atom_beyond_those_A": 3.09, "Voronoi_volume_A3": 16.9}, "nearest_atom_to_that_site_now_A": 2.5, "Ge_to_that_A": 2.5, "over_the_lowest_form_eV": {"r²SCAN": 0.0}}, {"form": "B", "Ge": {"height_A": -1.13, "neighbours_A": {"Mo": [2.63, 2.64, 2.68, 2.7, 2.74, 2.8, 2.93, 3.05, 3.19], "N": [2.74], "Si": [3.18]}, "next_atom_beyond_those_A": 3.32, "Voronoi_volume_A3": 17.0, "from_the_nearest_Mo_site_A": 0.38, "Bader_charge_e": -0.44}, "emptiest_Mo_site_before_it_was_emptied": {"height_A": -0.99, "neighbours_A": {"N": [2.23], "Si": [2.42], "Mo": [2.65, 2.67, 2.67, 2.7, 2.76, 2.8]}, "next_atom_beyond_those_A": 3.11, "Voronoi_volume_A3": 15.1}, "nearest_atom_to_that_site_now_A": 2.11, "Ge_to_that_A": 2.71, "over_the_lowest_form_eV": {"r²SCAN": 1.47}}, {"form": "C", "Ge": {"height_A": -1.28, "neighbours_A": {"Mo": [2.51, 2.6, 2.66, 2.72, 2.75, 2.77, 3.0, 3.03], "N": [2.64], "Si": [2.85, 2.89]}, "next_atom_beyond_those_A": 3.39, "Voronoi_volume_A3": 16.0, "from_the_nearest_Mo_site_A": 0.25, "Bader_charge_e": -0.46}, "emptiest_Mo_site_before_it_was_emptied": {"height_A": -1.06, "neighbours_A": {"Si": [2.39], "N": [2.48], "Mo": [2.65, 2.65, 2.67, 2.67, 2.76, 2.83, 3.04, 3.07, 3.09, 3.13]}, "next_atom_beyond_those_A": 3.59, "Voronoi_volume_A3": 15.3}, "nearest_atom_to_that_site_now_A": 2.16, "Ge_to_that_A": 3.05, "over_the_lowest_form_eV": {"r²SCAN": 1.65}}, {"form": "D", "Ge": {"height_A": -1.25, "neighbours_A": {"Mo": [2.54, 2.61, 2.73, 2.74, 2.82, 2.87, 2.93, 3.05], "N": [2.55], "Si": [2.76, 2.93]}, "next_atom_beyond_those_A": 3.36, "Voronoi_volume_A3": 16.3, "from_the_nearest_Mo_site_A": 0.23, "Bader_charge_e": -0.37}, "emptiest_Mo_site_before_it_was_emptied": {"height_A": -0.99, "neighbours_A": {"N": [2.23], "Si": [2.42], "Mo": [2.65, 2.67, 2.67, 2.7, 2.76, 2.8]}, "next_atom_beyond_those_A": 3.11, "Voronoi_volume_A3": 15.1}, "nearest_atom_to_that_site_now_A": 2.08, "Ge_to_that_A": 2.74, "over_the_lowest_form_eV": {"r²SCAN": 1.78}}, {"form": "E", "Ge": {"height_A": -0.86, "neighbours_A": {"N": [2.06]}, "next_atom_beyond_those_A": 2.68, "Voronoi_volume_A3": 17.3, "from_the_nearest_Mo_site_A": 0.23, "Bader_charge_e": -0.0}, "emptiest_Mo_site_before_it_was_emptied": {"height_A": -0.77, "neighbours_A": {"N": [2.12]}, "next_atom_beyond_those_A": 2.7, "Voronoi_volume_A3": 15.9}, "nearest_atom_to_that_site_now_A": 2.31, "Ge_to_that_A": 2.57, "over_the_lowest_form_eV": {"r²SCAN": 2.31}}], "lowest_form_over_the_lowest_state_of_Ge_here_eV": {"r²SCAN": 0.89, "PBEsol": 0.97, "RPBE": 0.77}, "main_hops": [{"hop": 1, "between_forms": ["B", "E"], "atoms_that_move_A": [["Ge", 2.54], ["Si", 0.81]], "Ge_at_the_top": {"height_A": -0.88, "neighbours_A": {"N": [1.91]}, "next_atom_beyond_those_A": 2.58, "Voronoi_volume_A3": 18.5, "Bader_charge_e": 0.26}, "top_over_its_two_ends_eV": {"r²SCAN": [1.26, 0.42]}, "top_over_the_lowest_form_eV": {"r²SCAN": 2.73}}, {"hop": 2, "between_forms": ["one that isn't listed", "one that isn't listed"], "atoms_that_move_A": [["Mo", 2.63]], "Mo_at_the_top": {"height_A": -1.21, "neighbours_A": {"N": [2.32], "Mo": [2.54, 2.58, 2.75], "Si": [2.61, 2.84], "Ge": [2.63]}, "next_atom_beyond_those_A": 3.06, "Voronoi_volume_A3": 17.4, "Bader_charge_e": 0.38}, "top_over_the_lowest_form_eV": {"r²SCAN": 2.94}}, {"hop": 3, "between_forms": ["one that isn't listed", "one that isn't listed"], "atoms_that_move_A": [["Mo", 3.1]], "Mo_at_the_top": {"height_A": -1.32, "neighbours_A": {"N": [2.32, 3.02], "Mo": [2.44, 2.52, 2.73, 2.85, 2.9], "Si": [2.57, 2.87], "Ge": [2.84]}, "next_atom_beyond_those_A": 3.34, "Voronoi_volume_A3": 16.4, "Bader_charge_e": 0.25}, "top_over_the_lowest_form_eV": {"r²SCAN": 2.96}}, {"hop": 4, "between_forms": ["one that isn't listed", "one that isn't listed"], "atoms_that_move_A": [["Mo", 2.26]], "Mo_at_the_top": {"height_A": -1.02, "neighbours_A": {"Si": [2.45], "Mo": [2.51, 2.76, 2.87], "Ge": [2.59], "N": [2.68, 2.9]}, "next_atom_beyond_those_A": 3.24, "Voronoi_volume_A3": 18.7, "Bader_charge_e": 0.29}, "top_over_the_lowest_form_eV": {"r²SCAN": 2.99}}, {"hop": 5, "between_forms": ["D", "C"], "atoms_that_move_A": [["Mo", 2.69]], "Mo_at_the_top": {"height_A": -0.94, "neighbours_A": {"Si": [2.56], "Ge": [2.6], "Mo": [2.67, 2.68, 2.69]}, "next_atom_beyond_those_A": 2.97, "Voronoi_volume_A3": 18.7, "Bader_charge_e": 0.31}, "top_over_its_two_ends_eV": {"r²SCAN": [1.24, 1.38]}, "top_over_the_lowest_form_eV": {"r²SCAN": 3.02}}], "lowest_route_along_[-111]": {"hops_in_a_repeat": 27, "repeat_A": {"[-111]": 13.64, "[1-12]": 7.72}, "highest_hop": 5, "migration_barrier_eV": {"r²SCAN": 3.02, "PBEsol": 3.07, "RPBE": 2.8}}, "lowest_route_along_[1-12]": {"hops_in_a_repeat": 27, "repeat_A": {"[-111]": 13.64, "[1-12]": 7.72}, "highest_hop": 5, "migration_barrier_eV": {"r²SCAN": 3.02, "PBEsol": 3.07, "RPBE": 2.8}}}, {"defect": "Ge as an interstitial, or on a site beside an interstitial Mo atom", "searched": {"PET-MAD": {"starts": 313, "forms": 134, "paths": 772}, "r²SCAN": {"forms": 35, "paths": 22, "further_tops_looked_at": 30}}, "forms": [{"form": "A", "Ge": {"height_A": -1.14, "neighbours_A": {"Mo": [2.62, 2.66, 2.69, 2.69, 2.71, 2.74, 2.98, 3.03, 3.14, 3.26], "N": [3.15]}, "next_atom_beyond_those_A": 3.48, "Voronoi_volume_A3": 17.7, "from_the_nearest_Mo_site_A": 0.33, "Bader_charge_e": -0.49}, "Mo_atom_farthest_off_a_site": {"height_A": 0.82, "neighbours_A": {"N": [2.24, 2.25, 2.33], "Mo": [2.45, 2.48], "Si": [2.69, 2.74]}, "next_atom_beyond_those_A": 2.85, "Voronoi_volume_A3": 14.3, "from_the_nearest_Mo_site_A": 2.32}, "Ge_to_that_A": 4.95, "host_atoms_well_off_their_sites": 1, "over_the_lowest_form_eV": {"r²SCAN": 0.0}}, {"form": "B", "Ge": {"height_A": 0.91, "neighbours_A": {"N": [2.44, 2.69, 2.78, 2.93, 3.05], "Mo": [2.48, 2.68, 2.71], "Si": [2.59, 2.6, 2.94]}, "next_atom_beyond_those_A": 3.13, "Voronoi_volume_A3": 16.2, "from_the_nearest_Mo_site_A": 2.33, "Bader_charge_e": 0.05}, "over_the_lowest_form_eV": {"r²SCAN": 1.78}}, {"form": "C", "Ge": {"height_A": 1.02, "neighbours_A": {"N": [2.17, 2.72, 2.81, 2.88, 2.88], "Mo": [2.59, 2.64, 2.71], "Si": [2.73, 2.75, 2.92]}, "next_atom_beyond_those_A": 3.01, "Voronoi_volume_A3": 15.9, "from_the_nearest_Mo_site_A": 2.54, "Bader_charge_e": 0.21}, "over_the_lowest_form_eV": {"r²SCAN": 1.92}}, {"form": "D", "Ge": {"height_A": 0.27, "neighbours_A": {"N": [1.98], "Mo": [2.35, 2.4, 2.48]}, "next_atom_beyond_those_A": 2.72, "Voronoi_volume_A3": 13.2, "from_the_nearest_Mo_site_A": 1.9, "Bader_charge_e": 0.05}, "over_the_lowest_form_eV": {"r²SCAN": 2.32}}, {"form": "E", "Ge": {"height_A": -1.4, "neighbours_A": {"Mo": [2.42, 2.49, 2.53, 2.7, 2.7, 2.8, 2.84, 2.87, 2.94, 3.08, 3.18], "Si": [2.66], "N": [2.78]}, "next_atom_beyond_those_A": 3.8, "Voronoi_volume_A3": 14.1, "from_the_nearest_Mo_site_A": 0.35, "Bader_charge_e": -0.39}, "Mo_atom_farthest_off_a_site": {"height_A": 0.71, "neighbours_A": {"N": [2.22, 2.27, 2.52], "Si": [2.35, 2.69, 2.83], "Ge": [2.42], "Mo": [2.43, 2.91]}, "next_atom_beyond_those_A": 3.22, "Voronoi_volume_A3": 14.9, "from_the_nearest_Mo_site_A": 2.1}, "Ge_to_that_A": 2.42, "host_atoms_well_off_their_sites": 1, "over_the_lowest_form_eV": {"r²SCAN": 2.77}}, {"form": "F", "Ge": {"height_A": -1.16, "neighbours_A": {"Mo": [2.59, 2.64, 2.75, 2.75, 2.75, 2.84, 2.85, 2.93, 3.04, 3.12], "Si": [2.63], "N": [3.02]}, "next_atom_beyond_those_A": 3.31, "Voronoi_volume_A3": 16.4, "from_the_nearest_Mo_site_A": 0.35, "Bader_charge_e": -0.46}, "Mo_atom_farthest_off_a_site": {"height_A": 0.53, "neighbours_A": {"N": [2.11, 2.33, 2.4, 2.67], "Mo": [2.22], "Si": [2.35, 2.53]}, "next_atom_beyond_those_A": 2.75, "Voronoi_volume_A3": 12.8, "from_the_nearest_Mo_site_A": 1.53}, "Ge_to_that_A": 2.75, "host_atoms_well_off_their_sites": 1, "over_the_lowest_form_eV": {"r²SCAN": 3.2}}, {"form": "G", "Ge": {"height_A": 0.01, "neighbours_A": {"N": [1.83]}, "next_atom_beyond_those_A": 2.37, "Voronoi_volume_A3": 13.7, "from_the_nearest_Mo_site_A": 1.63, "Bader_charge_e": 0.04}, "over_the_lowest_form_eV": {"r²SCAN": 3.49}}], "lowest_form_over_the_lowest_state_of_Ge_here_eV": {"r²SCAN": 0.67, "PBEsol": 0.71, "RPBE": 0.84}, "main_hops": [{"hop": 1, "between_forms": ["B", "D"], "atoms_that_move_A": [["Ge", 3.89], ["N", 0.82]], "Ge_at_the_top": {"height_A": 0.23, "neighbours_A": {"N": [1.75]}, "next_atom_beyond_those_A": 2.23, "Voronoi_volume_A3": 14.9, "Bader_charge_e": 0.21}, "top_over_its_two_ends_eV": {"r²SCAN": [2.2, 1.65]}, "top_over_the_lowest_form_eV": {"r²SCAN": 3.98}}, {"hop": 2, "between_forms": ["F", "E"], "atoms_that_move_A": [["Mo", 2.72], ["Mo", 0.83]], "Mo_at_the_top": {"height_A": 0.4, "neighbours_A": {"N": [2.22, 2.41, 2.59, 2.85], "Mo": [2.24, 2.68], "Si": [2.34, 2.41], "Ge": [2.54]}, "next_atom_beyond_those_A": 3.32, "Voronoi_volume_A3": 13.5, "Bader_charge_e": 0.41}, "top_over_its_two_ends_eV": {"r²SCAN": [0.94, 1.38]}, "top_over_the_lowest_form_eV": {"r²SCAN": 4.15}}, {"hop": 3, "between_forms": ["G", "C"], "atoms_that_move_A": [["Ge", 2.35]], "Ge_at_the_top": {"height_A": 0.46, "neighbours_A": {"N": [1.84]}, "next_atom_beyond_those_A": 2.35, "Voronoi_volume_A3": 14.8, "Bader_charge_e": 0.2}, "top_over_its_two_ends_eV": {"r²SCAN": [0.75, 2.32]}, "top_over_the_lowest_form_eV": {"r²SCAN": 4.24}}], "lowest_route_along_[-111]": {"hops_in_a_repeat": 7, "repeat_A": {"[-111]": 13.64, "[1-12]": 0.0}, "highest_hop": 3, "migration_barrier_eV": {"r²SCAN": 4.24, "PBEsol": 4.22, "RPBE": 3.92}}, "lowest_route_along_[1-12]": {"hops_in_a_repeat": 9, "repeat_A": {"[-111]": 0.0, "[1-12]": 7.72}, "highest_hop": 2, "migration_barrier_eV": {"r²SCAN": 4.15, "PBEsol": 4.05, "RPBE": 3.89}}}], "result": {"in the perfect crystal": {"carried_in_r²SCAN_by": "Ge in place of Mo, with one Mo vacancy", "activation_energy_eV": {"r²SCAN": 4.2, "PBEsol": 4.04, "RPBE": 3.76}}, "along [-111]": {"carried_in_r²SCAN_by": "Ge in place of Mo, with one Mo vacancy", "activation_energy_eV": {"r²SCAN": 3.91, "PBEsol": 4.04, "RPBE": 3.57}}, "along [1-12]": {"carried_in_r²SCAN_by": "Ge in place of Mo, with one Mo vacancy", "activation_energy_eV": {"r²SCAN": 3.91, "PBEsol": 4.04, "RPBE": 3.57}}, "segregation_energy_eV_negative_if_bound": {"r²SCAN": -0.98, "PBEsol": -0.84, "RPBE": -0.99}, "easiest_top_over_the_lowest_state_in_the_perfect_crystal_eV": {"r²SCAN": 2.94, "PBEsol": 3.2, "RPBE": 2.58}, "easiest_direction_less_the_perfect_crystal_eV": {"r²SCAN": -0.29, "PBEsol": 0.0, "RPBE": -0.2}, "agreement": "In r²SCAN and RPBE the activation energy is lower along the interface. In PBEsol the difference is within 0.05 eV of zero. They span 0.29 eV, or 100% of the largest.", "with_the_segregation_energy_counted": {"about": "That difference plus the segregation energy is the change in the activation energy of the flux of Ge, while it's dilute and in equilibrium with the perfect crystal. A strongly bound one soon fills its sites, and then gains less.", "easiest_direction_less_the_perfect_crystal_eV": {"r²SCAN": -1.26, "PBEsol": -0.84, "RPBE": -1.18}, "agreement": "The methods agree on the sign. In r²SCAN, PBEsol and RPBE that flux has a lower activation energy along the interface. They span 0.42 eV, or 33% of the largest."}, "log10_rates": {"about": "The common logarithm of (kT/h) exp(−E/kT), per second, with that activation energy as E. The prefactor is assumed, and entropies and correlation are left out, so it may be off by a few powers of ten.", "at_100_C": {"easiest direction": {"r²SCAN": -39.9, "PBEsol": -41.7, "RPBE": -35.3, "spread": 6.4}, "perfect crystal": {"r²SCAN": -43.8, "PBEsol": -41.7, "RPBE": -37.9, "spread": 5.9}}, "at_400_C": {"easiest direction": {"r²SCAN": -16.1, "PBEsol": -17.1, "RPBE": -13.6, "spread": 3.5}, "perfect crystal": {"r²SCAN": -18.3, "PBEsol": -17.1, "RPBE": -15.0, "spread": 3.3}}}}, "structures": {"of": "Ge in place of Mo, with one Mo vacancy, at the interface, relaxed in r²SCAN", "cell_A": [[0.0, 7.7175, 0.0], [-13.6428, 0.0, 0.0], [-1.589, -1.1952, 25.0863]], "interface_at_z_A": 12.54, "symbols": "Si Si Si N N N N Si Si Si N N N N Si Si Si N N N N Si Si Si N N N N Mo Mo Mo Mo Mo Mo Mo Mo Mo Mo Mo Mo Mo Mo Mo Si Si Si N N N N Si Si Si N N N N Si Si Si N N N N Si Si Si N N N N Si Si Si N N N N Si Si Si N N N N Si Si Si N N N N Si Si Si N N N N Si Si Si N N N N Si Si Si N N N N Si Si Si N N N N Si Si Si N N N N Mo Mo Mo Mo Mo Mo Mo Mo Mo Mo Mo Mo Mo Mo Mo Mo Mo Mo Mo Mo Mo Mo Mo Mo Mo Mo Mo Mo Mo Mo Mo Mo Mo Mo Mo Mo Mo Mo Mo Mo Mo Mo Mo Mo Mo Mo Mo Mo Mo Mo Mo Mo Mo Mo Mo Mo Mo Mo Mo Mo Mo Mo Mo Mo Mo Mo Mo Mo Mo Mo Mo Mo Mo Ge", "lowest_form_A": [[9.63, -4.1, 22.18], [-1.19, -5.26, 22.12], [12.06, -2.25, 22.22], [11.38, -3.87, 22.22], [2.11, -6.22, 22.03], [4.59, -2.75, 22.1], [0.18, -2.31, 22.12], [2.8, -7.81, 22.19], [5.65, -1.38, 22.23], [5.24, -6.07, 22.21], [4.56, -7.69, 22.33], [8.88, -2.52, 22.06], [11.42, -6.69, 22.07], [7.01, -6.26, 22.09], [4.11, -3.5, 23.59], [1.15, -2.23, 23.54], [1.59, -5.35, 23.43], [2.31, -3.69, 23.6], [11.53, -1.48, 23.74], [9.19, -5.05, 23.57], [-0.11, -5.2, 23.43], [10.86, -7.47, 23.51], [8.02, -6.38, 23.5], [8.47, -1.66, 23.51], [9.13, -7.75, 23.43], [4.64, -5.18, 23.58], [2.15, -8.51, 23.64], [6.74, -1.38, 23.62], [0.75, -1.39, 0.42], [13.55, -6.65, 0.54], [12.49, -4.07, 0.39], [3.42, -1.67, 0.67], [2.6, -6.6, 0.42], [1.51, -4.14, 0.4], [6.21, -1.46, 0.73], [5.22, -6.84, 0.3], [4.5, -4.03, 0.4], [8.9, -1.39, 0.49], [7.96, -6.63, 0.38], [7.21, -4.07, 0.36], [11.67, -1.36, 0.4], [10.69, -6.55, 0.6], [9.84, -3.82, 0.47], [9.55, -4.19, 13.49], [-0.63, -4.36, 13.57], [12.3, -1.64, 13.43], [11.31, -4.07, 13.36], [2.13, -6.1, 13.41], [4.67, -2.75, 13.55], [0.03, -2.7, 13.72], [2.68, -7.76, 13.51], [5.65, -1.32, 13.58], [5.12, -6.09, 13.59], [4.44, -7.72, 13.65], [8.99, -2.52, 13.48], [11.31, -7.06, 13.13], [6.86, -6.38, 13.45], [4.08, -3.59, 14.91], [1.23, -2.42, 14.96], [1.65, -5.36, 14.9], [2.33, -3.75, 14.88], [11.63, -1.29, 14.98], [9.04, -4.93, 14.97], [-0.1, -5.19, 14.99], [10.84, -7.46, 14.8], [7.96, -6.3, 14.83], [8.41, -1.6, 14.85], [9.08, -7.68, 14.68], [4.74, -5.2, 15.02], [2.15, -0.94, 14.91], [6.66, -1.38, 15.0], [9.61, -4.03, 16.35], [12.44, -5.24, 16.33], [12.11, -2.22, 16.37], [11.38, -3.82, 16.28], [2.08, -6.26, 16.35], [4.56, -2.78, 16.39], [0.23, -2.37, 16.41], [2.79, -7.86, 16.38], [5.63, -1.38, 16.41], [5.27, -6.08, 16.42], [4.56, -7.69, 16.39], [8.88, -2.42, 16.33], [11.35, -6.62, 16.27], [7.03, -6.27, 16.34], [4.03, -3.62, 17.82], [1.22, -2.39, 17.84], [1.55, -5.42, 17.78], [2.27, -3.81, 17.81], [11.61, -1.37, 17.81], [9.11, -4.86, 17.8], [-0.23, -5.29, 17.78], [10.85, -7.49, 17.74], [8.04, -6.27, 17.77], [8.38, -1.58, 17.78], [9.09, -7.69, 17.73], [4.8, -5.22, 17.85], [2.28, -0.98, 17.83], [6.61, -1.41, 17.85], [9.62, -4.04, 19.25], [12.42, -5.26, 19.22], [12.09, -2.22, 19.27], [11.38, -3.84, 19.24], [2.05, -6.26, 19.21], [4.55, -2.79, 19.26], [0.22, -2.35, 19.27], [2.81, -7.86, 19.27], [5.62, -1.38, 19.3], [5.29, -6.07, 19.29], [4.57, -7.68, 19.31], [8.86, -2.44, 19.22], [11.37, -6.68, 19.2], [7.05, -6.24, 19.22], [4.04, -3.62, 20.7], [1.22, -2.36, 20.7], [1.54, -5.39, 20.63], [2.26, -3.78, 20.72], [11.58, -1.41, 20.73], [9.12, -4.9, 20.69], [-0.22, -5.26, 20.64], [10.85, -7.52, 20.64], [8.04, -6.28, 20.66], [8.37, -1.61, 20.67], [9.09, -7.71, 20.67], [4.78, -5.23, 20.73], [2.29, -8.67, 20.73], [6.61, -1.4, 20.74], [13.46, -2.75, 2.6], [12.56, -0.19, 2.67], [11.66, -5.28, 2.66], [2.56, -2.82, 2.68], [1.65, -0.21, 2.64], [0.73, -5.34, 2.7], [5.32, -2.8, 2.75], [4.39, -0.18, 2.69], [3.48, -5.37, 2.58], [8.04, -2.76, 2.73], [7.13, -7.84, 2.72], [6.22, -5.33, 2.61], [10.75, -2.72, 2.68], [9.82, -0.17, 2.68], [8.93, -5.29, 2.68], [12.56, -4.05, 4.91], [11.65, -1.48, 4.91], [10.74, -6.62, 4.92], [1.64, -4.08, 4.9], [0.74, -1.5, 4.89], [-0.18, -6.63, 4.89], [4.38, -4.07, 4.89], [3.46, -1.49, 4.9], [2.56, -6.64, 4.91], [7.11, -4.06, 4.92], [6.19, -1.48, 4.93], [5.27, -6.62, 4.89], [9.84, -4.05, 4.92], [8.92, -1.48, 4.92], [8.02, -6.62, 4.9], [11.65, -5.35, 7.15], [10.74, -2.76, 7.16], [9.84, -7.92, 7.15], [0.73, -5.35, 7.13], [-0.2, -2.79, 7.12], [12.55, -7.92, 7.13], [3.46, -5.36, 7.12], [2.55, -2.8, 7.12], [1.63, -7.92, 7.11], [6.19, -5.34, 7.13], [5.26, -2.78, 7.13], [4.36, -7.94, 7.15], [8.92, -5.34, 7.14], [8.02, -2.77, 7.16], [7.1, -7.92, 7.16], [10.72, -6.67, 9.38], [9.83, -4.06, 9.41], [8.88, -1.51, 9.46], [-0.18, -6.63, 9.36], [12.54, -4.07, 9.4], [11.61, -1.48, 9.41], [2.55, -6.65, 9.36], [1.65, -4.12, 9.39], [0.72, -1.54, 9.26], [5.29, -6.62, 9.34], [4.33, -4.07, 9.36], [3.44, -1.52, 9.36], [8.0, -6.69, 9.33], [7.08, -4.04, 9.31], [6.17, -1.51, 9.37], [9.84, -7.82, 11.81], [8.86, -5.33, 11.39], [7.91, -2.68, 11.65], [12.58, -7.92, 11.52], [11.56, -5.47, 11.74], [10.8, -2.73, 11.66], [0.7, -5.48, 11.6], [0.04, -2.83, 11.41], [4.39, -7.86, 11.41], [3.42, -5.43, 11.58], [7.1, -7.82, 11.63], [6.2, -5.3, 11.5], [5.26, -2.91, 11.6], [1.59, -0.44, 11.39]], "top_of_the_easiest_route_A": [[9.63, -4.1, 22.18], [-1.19, -5.26, 22.12], [12.06, -2.25, 22.22], [11.38, -3.87, 22.22], [2.11, -6.22, 22.03], [4.59, -2.75, 22.1], [0.18, -2.31, 22.12], [2.8, -7.81, 22.19], [5.65, -1.38, 22.23], [5.24, -6.07, 22.21], [4.56, -7.69, 22.33], [8.88, -2.52, 22.06], [11.42, -6.69, 22.07], [7.01, -6.26, 22.09], [4.11, -3.5, 23.59], [1.15, -2.23, 23.54], [1.59, -5.35, 23.43], [2.31, -3.69, 23.6], [11.53, -1.48, 23.74], [9.19, -5.05, 23.57], [-0.11, -5.2, 23.43], [10.86, -7.47, 23.51], [8.02, -6.38, 23.5], [8.47, -1.66, 23.51], [9.13, -7.75, 23.43], [4.64, -5.18, 23.58], [2.15, -8.51, 23.64], [6.74, -1.38, 23.62], [0.75, -1.39, 0.42], [13.55, -6.65, 0.54], [12.49, -4.07, 0.39], [3.42, -1.67, 0.67], [2.6, -6.6, 0.42], [1.51, -4.14, 0.4], [6.21, -1.46, 0.73], [5.22, -6.84, 0.3], [4.5, -4.03, 0.4], [8.9, -1.39, 0.49], [7.96, -6.63, 0.38], [7.21, -4.07, 0.36], [11.67, -1.36, 0.4], [10.69, -6.55, 0.6], [9.84, -3.82, 0.47], [9.54, -4.12, 13.49], [-0.68, -4.31, 13.59], [12.47, -1.45, 13.42], [11.28, -4.08, 13.16], [1.95, -6.34, 13.32], [4.4, -2.74, 13.48], [-0.11, -2.72, 13.96], [2.56, -8.04, 13.41], [5.51, -1.38, 13.58], [5.06, -6.14, 13.58], [4.35, -7.75, 13.61], [8.93, -2.48, 13.52], [11.01, -6.89, 13.21], [6.81, -6.4, 13.46], [3.96, -3.65, 14.89], [1.16, -2.51, 15.06], [1.53, -5.51, 14.84], [2.23, -3.89, 14.85], [11.63, -1.19, 14.94], [9.01, -4.92, 14.94], [-0.2, -5.27, 14.96], [10.7, -7.44, 14.85], [7.9, -6.3, 14.85], [8.31, -1.6, 14.89], [8.96, -7.7, 14.82], [4.69, -5.24, 15.0], [2.12, -1.05, 14.97], [6.55, -1.46, 14.97], [9.57, -4.03, 16.34], [12.37, -5.24, 16.32], [12.09, -2.19, 16.33], [11.34, -3.8, 16.23], [2.01, -6.32, 16.32], [4.48, -2.82, 16.36], [0.19, -2.4, 16.5], [2.74, -7.92, 16.37], [5.55, -1.42, 16.41], [5.22, -6.1, 16.41], [4.5, -7.72, 16.38], [8.81, -2.44, 16.34], [11.25, -6.6, 16.31], [6.98, -6.26, 16.35], [3.99, -3.65, 17.82], [1.19, -2.41, 17.88], [1.5, -5.45, 17.75], [2.23, -3.84, 17.81], [11.57, -1.37, 17.8], [9.07, -4.87, 17.79], [-0.27, -5.3, 17.77], [10.8, -7.5, 17.76], [8.0, -6.27, 17.77], [8.33, -1.59, 17.79], [9.04, -7.7, 17.76], [4.75, -5.24, 17.85], [2.27, -1.01, 17.85], [6.56, -1.43, 17.83], [9.6, -4.04, 19.24], [12.4, -5.27, 19.22], [12.06, -2.23, 19.26], [11.36, -3.84, 19.23], [2.02, -6.28, 19.2], [4.52, -2.81, 19.25], [0.2, -2.36, 19.3], [2.79, -7.86, 19.28], [5.59, -1.4, 19.29], [5.26, -6.08, 19.29], [4.55, -7.69, 19.32], [8.83, -2.45, 19.22], [11.34, -6.68, 19.21], [7.03, -6.24, 19.23], [4.03, -3.63, 20.7], [1.21, -2.36, 20.71], [1.53, -5.4, 20.62], [2.25, -3.78, 20.72], [11.56, -1.41, 20.73], [9.12, -4.9, 20.69], [-0.23, -5.26, 20.64], [10.83, -7.53, 20.65], [8.03, -6.29, 20.66], [8.36, -1.61, 20.67], [9.07, -7.71, 20.68], [4.77, -5.23, 20.73], [2.28, -8.68, 20.74], [6.6, -1.4, 20.73], [13.49, -2.75, 2.6], [12.58, -0.19, 2.67], [11.68, -5.28, 2.66], [2.58, -2.81, 2.69], [1.67, -0.2, 2.64], [0.75, -5.33, 2.7], [5.34, -2.8, 2.75], [4.41, -0.17, 2.69], [3.5, -5.37, 2.58], [8.05, -2.75, 2.73], [7.15, -7.83, 2.73], [6.24, -5.32, 2.61], [10.77, -2.71, 2.68], [9.84, -0.16, 2.68], [8.95, -5.28, 2.68], [12.6, -4.03, 4.9], [11.69, -1.46, 4.9], [10.78, -6.61, 4.9], [1.68, -4.06, 4.89], [0.78, -1.47, 4.88], [-0.14, -6.61, 4.89], [4.42, -4.06, 4.9], [3.5, -1.47, 4.91], [2.6, -6.62, 4.9], [7.14, -4.05, 4.92], [6.23, -1.47, 4.93], [5.3, -6.61, 4.9], [9.88, -4.04, 4.91], [8.95, -1.47, 4.93], [8.05, -6.6, 4.9], [11.7, -5.32, 7.12], [10.79, -2.73, 7.15], [9.9, -7.9, 7.14], [0.79, -5.33, 7.12], [-0.12, -2.76, 7.11], [12.62, -7.89, 7.11], [3.49, -5.33, 7.14], [2.61, -2.77, 7.12], [1.69, -7.89, 7.12], [6.25, -5.32, 7.15], [5.32, -2.76, 7.14], [4.42, -7.9, 7.14], [8.98, -5.32, 7.13], [8.08, -2.76, 7.16], [7.15, -7.89, 7.16], [10.8, -6.65, 9.34], [9.91, -4.05, 9.41], [8.96, -1.5, 9.41], [-0.13, -6.57, 9.36], [12.58, -4.07, 9.3], [11.76, -1.43, 9.4], [2.6, -6.61, 9.41], [1.68, -4.04, 9.39], [0.82, -1.45, 9.27], [5.34, -6.59, 9.35], [4.4, -4.04, 9.37], [3.52, -1.48, 9.37], [8.07, -6.68, 9.34], [7.15, -4.04, 9.31], [6.27, -1.5, 9.38], [10.05, -7.84, 11.71], [8.94, -5.35, 11.39], [8.06, -2.73, 11.65], [11.66, -5.66, 11.74], [10.94, -2.65, 11.55], [0.2, -8.01, 11.6], [0.71, -5.39, 11.6], [4.47, -7.86, 11.4], [3.42, -5.37, 11.58], [2.72, -2.45, 11.65], [7.16, -7.84, 11.64], [6.29, -5.31, 11.52], [5.36, -2.9, 11.55], [0.06, -2.87, 11.27]]}, "run_times": ["search for forms and paths on the learned potential PET-MAD, 33 runs (127 to 203 atoms): 2 to 3,217 s each on 8 vCPUs (AMD EPYC, AMD EPYC 9755, Intel Xeon).", "search for forms and paths on the learned potential PET-MAD, 3 runs (201 to 203 atoms): 76 to 14,532 s each on 16 vCPUs (AMD EPYC, AMD EPYC 9755).", "force constants on the learned potential PET-MAD, from which DFT's optimiser starts, 29 runs (201 to 203 atoms): 54 to 719 s each on 8 vCPUs (AMD EPYC, AMD EPYC 9755, Intel Xeon).", "r²SCAN relaxations of forms, paths and saddles in the DFT code, 34 runs (201 to 203 atoms): 11 to 326 s each on one H100.", "r²SCAN single point, with a search for lower electronic states, in the DFT code, 26 runs (127 to 203 atoms): 36 to 65 s each on one H100.", "PBEsol stresses of the perfect crystal, for its lattice, in the DFT code (1 atoms): 5 s on 16 vCPUs (AMD EPYC).", "PBEsol single point, with a search for lower electronic states, in the DFT code, 10 runs (127 to 203 atoms): 25 to 30 s each on one H100.", "RPBE stresses of the perfect crystal, for its lattice, in the DFT code (1 atoms): 4 s on 16 vCPUs (AMD EPYC).", "RPBE single point, with a search for lower electronic states, in the DFT code, 10 runs (127 to 203 atoms): 19 to 34 s each on one H100.", "r²SCAN single point, with a search for lower electronic states, in the DFT code (202 atoms): 45 s on one H200.", "PBEsol single point, with a search for lower electronic states, in the DFT code (202 atoms): 24 s on one H200.", "RPBE single point, with a search for lower electronic states, in the DFT code (202 atoms): 27 s on one H200.", "r²SCAN relaxations of forms, paths and saddles in the DFT code, 5 runs (127 to 128 atoms): 337 to 1,260 s each on 8 vCPUs (AMD EPYC 9755).", "r²SCAN single point, with a search for lower electronic states, in the DFT code (128 atoms): 387 s on 16 vCPUs (AMD EPYC).", "PBEsol single point, with a search for lower electronic states, in the DFT code (128 atoms): 217 s on 16 vCPUs (AMD EPYC).", "RPBE single point, with a search for lower electronic states, in the DFT code (128 atoms): 160 s on 16 vCPUs (AMD EPYC)."]}